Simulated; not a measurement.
{"formula": "Al2SiO4(OH)2", "space_group": "Pnma", "property": "relaxed structure and ground state", "method": {"name": "r²SCAN", "program": "dft", "in_general": "The crystal is relaxed with density functional theory in a plane-wave PAW code, using r²SCAN, a meta-GGA functional, with spin. DFT starts from a learned potential's guess (PET-MAD or PET-OMat) where that lies near the starting structure, and from the starting structure too where the guess goes far. A few collinear magnetic orders are tried wherever a moment survives, and the relaxation keeps the starting symmetry unless such an order lowers it. All this is at 0 K, for perfectly ordered crystals, without zero-point energy, spin–orbit coupling, a Hubbard U or long-range dispersion forces.", "caveats": ["The real crystal has each H in one of two places at random. This is an ordered model of it."]}, "values": {"volume_Å3_per_atom": 8.11, "density_g_per_cm3": 3.35, "formation_energy_eV_per_atom": -2.611, "cohesive_energy_eV_per_atom": 5.66, "band_gap_eV": 6.34, "least_direct_gap_eV": 6.34, "magnetic_order": "none"}, "structure": {"cell": {"a": 8.957, "b": 8.529, "c": 4.669}, "sites": [["Al", "8d", 0.1299, 0.0807, 0.0955], ["H", "8d", 0.222, 0.1355, 0.5528], ["Si", "4c", 0.4391, 0.25, 0.8982], ["O", "4c", 0.0298, 0.25, 0.2957], ["O", "4c", 0.2544, 0.25, 0.9316], ["O", "8d", 0.0078, 0.5951, 0.2124], ["O", "8d", 0.2483, 0.5624, 0.907]], "relaxed_in": "r²SCAN", "starting_structure": "a calculated one from the Open Quantum Materials Database", "before_relaxation": {"space_group": "Pnma", "cell": {"a": 8.948, "b": 8.479, "c": 4.662}, "sites": [["Al", "8d", 0.1298, 0.0802, 0.0974], ["H", "8d", 0.2211, 0.1383, 0.5615], ["Si", "4c", 0.4392, 0.25, 0.9004], ["O", "4c", 0.0276, 0.25, 0.2897], ["O", "4c", 0.2531, 0.25, 0.9283], ["O", "8d", 0.0061, 0.5933, 0.2162], ["O", "8d", 0.2482, 0.5652, 0.9115]]}}, "notes_on_the_results": {"notes": ["Relaxed Al₂SiO₄(OH)₂: space group Pnma, 44 atoms in the primitive cell, 8.11 Å³ per atom, 3.35 g/cm³", "Neighbours: Al has 6 O at 1.82 to 1.98 Å [AlO₆ octahedron, angles 84 to 100°]. H has 1 O at 0.96 Å, and faces 1 O at 2.04 Å (O–H···O 152°). Si has 4 O (1 at 1.64, 2 at 1.65 and 1 at 1.66 Å) [SiO₄ tetrahedron, angles 106 to 114°]. O1, O2 and O3 have 1 Si at 1.64 to 1.66 Å and 2 Al at 1.90 to 1.98 Å. O4 has 1 H at 0.96 Å and 2 Al at 1.82 and 1.84 Å (Al–O–Al 141°). The shortest Al–Al distance is 2.85 Å and Al–Si 3.21 Å.", "Formation energy: −2.611 eV per atom, from fcc Al (space group Fm-3m), H₂ molecules, Si (space group Fd-3m) and O₂ molecules.", "Magnetism: no moments survive from a start with parallel spins.", "Band gap (r²SCAN): 6.34 eV, direct, at Γ."]}, "run_times": {"this_calculation": ["The learned potential PET-MAD, first guess at the structure, which DFT may not use (44 atoms): 22 s on 4 vCPUs (AMD EPYC).", "r²SCAN single point (44 atoms, 24 k-points, spin-polarised): 16 s on 4 vCPUs (Intel Xeon).", "r²SCAN single point (44 atoms, 108 k-points): 8 s on 16 vCPUs (AMD EPYC).", "r²SCAN relaxation (44 atoms, 24 k-points, 6 steps): 9 s on 16 vCPUs (AMD EPYC).", "r²SCAN single point with band energies, 2 runs (44 atoms, 24 k-points): 5 s (bands at 10 k-points) and 9 s (bands at 52 k-points) on 16 vCPUs (AMD EPYC).", "Together these used 11 vCPU-minutes."]}}